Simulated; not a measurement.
{"formula": "Sr2PdHfO6", "space_group": "P2_1/c", "property": "quasiparticle band gap", "method": {"name": "G₀W₀ from r²SCAN, without phonons or spin–orbit coupling, but for the values that name the coupling", "program": "dft", "known_error": "In our tests on nine compounds of Fe, Co, Ni, Ru or Pt without moments, whose gaps are under 3 eV, G₀W₀ from r²SCAN missed the measured gap by 0.25 eV on average, and was usually too wide."}, "notes": ["For the gap with spin–orbit coupling, each band edge is moved as the coupling moves it in r²SCAN.", "Excitons absorb light below this gap: by some tens of meV in a covalent semiconductor, by up to several tenths of an eV in an oxide, and by 1 to 4 eV where molecular ions or separate groups, such as NO₂⁻ or VO₄³⁻, hold them.", "The DFT code gives the quasiparticle levels, and our own scripts extrapolate them in plane waves and k-points and interpolate them onto a denser mesh of k-points.", "Coordinates of k are in the reciprocal axes of the conventional cell."], "caution": "Some of these results are doubtful; see the notes after them.", "structure": {"cell": {"a": 5.676, "b": 5.649, "c": 9.799, "beta": 125.29}, "sites": [["Sr", "4e", 0.2455, 0.0182, 0.749], ["Pd", "2a", 0, 0, 0], ["Hf", "2d", 0.5, 0, 0.5], ["O", "4e", 0.1927, 0.2285, 0.4714], ["O", "4e", 0.2412, 0.7218, 0.4706], ["O", "4e", 0.3019, 0.0061, 0.2463]], "relaxed_in": "r²SCAN", "starting_structure": "a guess, made by putting other elements into another crystal's structure, and relaxing or resizing it with learned potentials"}, "values": {"band_gap_eV": 3.2, "gap_type": "direct, or nearly so", "valence_top_at": "Γ", "conduction_bottom_at": "Γ", "least_direct_gap_eV": 3.2, "numerical_error_eV": 0.07, "quasiparticle_weight_at_valence_top": 0.74, "quasiparticle_weight_at_conduction_bottom": 0.76, "gap_between_the_same_states_in_r²SCAN_eV": 1.7, "gap_between_the_same_states_with_bare_exchange_eV": 11.6, "band_gap_with_spin_orbit_eV": 3.16, "gap_type_with_spin_orbit": "indirect, but nearly direct", "valence_top_with_spin_orbit_at": "zone-boundary point k = (0.5, 0.5, −0.5)", "least_direct_gap_with_spin_orbit_eV": 3.19}, "ground_state": {"method": "r²SCAN", "program": "dft", "energy_above_hull_meV_per_atom": 0, "band_gap_eV": 1.7, "band_gap_with_spin_orbit_eV": 1.67, "magnetic_order": "none"}, "notes_on_the_results": {"notes": ["Other k-points, in another valley or along a flat band, lie so near an edge in energy that whether the gap is direct is too close to tell. Taken at face value, the valence band is about as high at the zone-boundary point k = (0.5, 0.5, −0.5) as at Γ, and the conduction band is 0.03 eV higher at the zone-boundary point k = (0.5, 0.5, −0.5) than at Γ.", "In r²SCAN the valence-band top is at the zone-boundary point k = (0.5, 0.5, −0.5), where G₀W₀'s band is too near its own top to tell which is higher.", "On 24 k-points, with the screening and the empty bands cut off at 100 eV, G₀W₀'s gap is an unconverged 3.02 eV. Extrapolating the mesh, from 8 and 24 points, changes that by +0.05 eV. Extrapolating the basis, by runs with harder PAW files and cutoffs of up to 260 eV on a coarser mesh, and by a remainder that is fitted to higher cutoffs in small cells, changes it by +0.12 eV. The numerical error is about ±0.07 eV, mostly from the basis."]}, "run_times": {"this_property": ["G₀W₀@r²SCAN quasiparticle energies with their ground state, 4 runs (20 atoms): from 28 s (2 k-points, 682 bands, 100 eV screening cutoff) to 50 s (2 k-points, 1,334 bands, 165 eV screening cutoff) on 4 vCPUs (Intel Xeon), summing to 2.6 min.", "G₀W₀@r²SCAN quasiparticle energies with their ground state, 2 runs (20 atoms): 33 s (24 k-points, 682 bands, 100 eV screening cutoff) and 67 s (2 k-points, 2,541 bands, 260 eV screening cutoff) on 16 vCPUs (Intel Xeon).", "r²SCAN single point with band energies (20 atoms, 36 k-points, bands at 8 k-points): 33 s on 4 vCPUs (Intel Xeon).", "r²SCAN+SOC single point with band energies (20 atoms, 36 k-points, with a search for the band edges over many further k-points): 50 s on 16 vCPUs (Intel Xeon).", "Together these used 53 vCPU-minutes."]}}